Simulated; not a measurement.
{"formula": "CsPuTe2", "space_group": "R-3m", "property": "band gap", "method": {"name": "HSE06, without phonons or spin–orbit coupling", "program": "dft", "known_error": "We have no test on such magnets, and in our tests on four magnetic dioxides of actinides HSE06 missed the measured gap by 0.3 eV on average."}, "notes": ["The least direct gap is taken within one spin.", "Spin–orbit coupling, which is left out, splits a partly filled f shell, and may change this gap markedly.", "Coordinates of k are in the reciprocal axes of the conventional cell.", "The remaining notes are on the crystal's structure and ground state.", "A partly filled 5f shell has several states in r²SCAN, and a calculation can end in one that is up to 0.1 eV per atom above the lowest, with another gap and another ranking of the magnetic orders.", "r²SCAN+rVV10 can choose the wrong magnetic order, or give one to a crystal that really has none."], "caution": "The crystal's structure or ground state is in some doubt; see the notes after the results.", "values": {"band_gap_eV": 1.34, "gap_type": "indirect", "valence_top_at": "Γ", "conduction_bottom_at": "zone-boundary point k = (0, 0.5, 1)", "least_direct_gap_eV": 1.95, "least_direct_gap_at": "zone-boundary point k = (0, 0, 1.5)", "band_gap_with_spin_orbit_eV": null}, "structure": {"cell": {"a": 4.636, "c": 26.362}, "sites": [["Cs", "3a", 0, 0, 0], ["Pu", "3b", 0, 0, 0.5], ["Te", "6c", 0, 0, 0.2309]], "relaxed_in": "r²SCAN+rVV10", "starting_structure": "a calculated one from the Alexandria database"}, "ground_state": {"method": "r²SCAN+rVV10", "program": "dft", "energy_above_hull_meV_per_atom": 0, "band_gap_eV": 0.13, "band_gap_with_spin_orbit_eV": 0.13, "magnetic_order": "ferromagnetic", "kind_of_order_is_decided_in_this_method": false}, "notes_on_the_results": {"notes": ["Both edges belong to the majority spin.", "HSE06 with spin–orbit coupling isn't set up here for magnets. The change that the coupling makes in r²SCAN+rVV10 would leave a gap of 1.34 eV, but what it does to this partly filled shell there needn't hold in HSE06.", "The remaining notes are on the crystal's structure and ground state.", "The ground state's moments on plutonium are the spins alone, without the orbital moments that spin–orbit coupling brings. The real moments on plutonium, and their order, may be quite different, or they may vanish.", "The magnetic order is undecided, since the lowest states are too close to rank with confidence.", "A distortion to a lower symmetry strains the crystal by up to 1.2%, which is averaged out in the structure that is given."]}, "run_times": {"this_property": ["HSE06 single point with band energies, 2 runs (4 atoms, 42 k-points, bands at 5 k-points, spin-polarised): 1.7 to 6.4 min each on 16 vCPUs (AMD EPYC).", "PBEsol+U single point, 2 runs (4 atoms, 18 k-points, spin-polarised): 4 to 10 s each on 4 vCPUs (Intel Xeon).", "PBEsol+U search for the lowest filling of the orbitals (4 atoms, 18 k-points, spin-polarised, light settings): 37 s on 4 vCPUs (Intel Xeon).", "Together these used 2.2 vCPU-hours."]}}